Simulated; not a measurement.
{"series": "Binding of C₂H₇NO, to give Cu(I) with n × ethanolamine, at a net charge of +1", "what_changes": "the number of ligands, n", "about": "These values are gathered from the members' own records, and the series may have further members that aren't given here. A pair of members is compared in the methods that have both. The methods disagree on it if two put it in opposite orders, each by more than any stated margin, and it's otherwise too close to tell if one is within that margin. Signs are counted likewise. A percentage is null where the mean size is within the margin. Agreement between methods doesn't show that they're right.", "quantities": [{"quantity": "log₁₀ K of binding, with 12 outer waters", "methods_and_checks": ["Single points in def2-TZVPD and SMD water, with any CCSD(T) in a local approximation (DLPNO) and near its basis limit, on B3LYP-D4's structures and vibrations of the lowest forms that a learned potential proposed, at 25 °C. Any CCSD(T) has ωB97M-V's outer waters. All methods share their arrangements, which scatter by about 6 kJ/mol a solute, so small differences between members may be chance. Against 553 binding constants that were measured, or follow from measured constants, ωB97M-V's values with 12 outer waters were 2.5 powers of ten off on average (50% of their mean size), with a mean error of +1.8. The other methods' average misses were: PBE0-D3(BJ) 3.3, r²SCAN-D4 2.9, CCSD(T) 2.5 (on 131). Between like-charged cases that differ only in the ion or the ligand, the 2741 changes were off by 67% of their measured mean size, and 92% of the 1754 of a power of ten or more had the right sign. Within one oxidation state, the 2708 changes were off by 67% of their measured mean size, and 92% of the 1736 of a power of ten or more had the right sign. The check of ωB97M-V, whose marks were 2 powers of ten, 50% and 85%, was missed."], "members": [{"member": "n = 1", "note": "[Cu(H₂O)₄]⁺ + C₂H₇NO ⇌ [Cu(C₂H₇NO)(H₂O)]⁺ + 3 H₂O.", "ωB97M-V": 3.4, "PBE0-D3(BJ)": 4.2, "r²SCAN-D4": 4.4}, {"member": "n = 2", "note": "[Cu(C₂H₇NO)(H₂O)]⁺ + C₂H₇NO ⇌ [Cu(C₂H₇NO)₂]⁺ + H₂O.", "ωB97M-V": 6.0, "PBE0-D3(BJ)": 5.9, "r²SCAN-D4": 5.6}], "agreement": {"margin": 0.5, "all methods": {"on_each_member's_sign": {"agree": 2, "disagree": 0}, "on_each_pair's_order": {"agree": 1, "disagree": 0}}, "PBE0-D3(BJ) against ωB97M-V": {"on_each_member's_sign": {"agree": 2, "disagree": 0}, "on_each_pair's_order": {"agree": 1, "disagree": 0}, "mean_difference": 0.35, "mean_absolute_difference_as_percent_of_the_mean_size": 9.6, "mean_absolute_difference_in_changes_between_members_as_percent_of_their_mean_size": 34.6}, "r²SCAN-D4 against ωB97M-V": {"on_each_member's_sign": {"agree": 2, "disagree": 0}, "on_each_pair's_order": {"agree": 1, "disagree": 0}, "mean_difference": 0.3, "mean_absolute_difference_as_percent_of_the_mean_size": 14.9, "mean_absolute_difference_in_changes_between_members_as_percent_of_their_mean_size": 53.8}}}, {"quantity": "log₁₀ K of binding, with no outer waters", "methods_and_checks": ["Single points in def2-TZVPD and SMD water, with any CCSD(T) in a local approximation (DLPNO) and near its basis limit, on B3LYP-D4's structures and vibrations of the lowest forms that a learned potential proposed, at 25 °C. Each species' form was chosen by ωB97M-V, allowing for outer waters, and so needn't be its lowest without them, or in another method. Against 553 binding constants that were measured, or follow from measured constants, ωB97M-V's values with no outer waters were 9.3 powers of ten off on average (185% of their mean size), with a mean error of +9.3. The other methods' average misses were: PBE0-D3(BJ) 10.0, r²SCAN-D4 10.1, LC-ωPBE-D3(BJ) 10.4, CCSD(T) 9.1 (on 188). Between like-charged cases that differ only in the ion or the ligand, the 2741 changes were off by 121% of their measured mean size, and 93% of the 1754 of a power of ten or more had the right sign. Within one oxidation state, the 2708 changes were off by 120% of their measured mean size, and 93% of the 1736 of a power of ten or more had the right sign. The check of ωB97M-V, whose marks were 2 powers of ten, 50% and 85%, was missed."], "members": [{"member": "n = 1", "note": "[Cu(H₂O)₄]⁺ + C₂H₇NO ⇌ [Cu(C₂H₇NO)(H₂O)₂]⁺ + 2 H₂O.", "ωB97M-V": 6.5, "PBE0-D3(BJ)": 7.7, "r²SCAN-D4": 8.5, "LC-ωPBE-D3(BJ)": 8.2, "CCSD(T)": 9.3}, {"member": "n = 2", "note": "[Cu(C₂H₇NO)(H₂O)₂]⁺ + C₂H₇NO ⇌ [Cu(C₂H₇NO)₂]⁺ + 2 H₂O.", "ωB97M-V": 8.1, "PBE0-D3(BJ)": 8.8, "r²SCAN-D4": 8.7, "LC-ωPBE-D3(BJ)": 9.6, "CCSD(T)": 9.8}], "agreement": {"margin": 0.5, "all methods": {"on_each_member's_sign": {"agree": 2, "disagree": 0}, "on_each_pair's_order": {"agree": 0, "disagree": 0, "too_close_to_tell": 1}}, "PBE0-D3(BJ) against ωB97M-V": {"on_each_member's_sign": {"agree": 2, "disagree": 0}, "on_each_pair's_order": {"agree": 1, "disagree": 0}, "mean_difference": 0.95, "mean_absolute_difference_as_percent_of_the_mean_size": 13.0, "mean_absolute_difference_in_changes_between_members_as_percent_of_their_mean_size": 31.2}, "r²SCAN-D4 against ωB97M-V": {"on_each_member's_sign": {"agree": 2, "disagree": 0}, "on_each_pair's_order": {"agree": 0, "disagree": 0, "too_close_to_tell": 1}, "mean_difference": 1.3, "mean_absolute_difference_as_percent_of_the_mean_size": 17.8, "mean_absolute_difference_in_changes_between_members_as_percent_of_their_mean_size": 87.5}, "LC-ωPBE-D3(BJ) against ωB97M-V": {"on_each_member's_sign": {"agree": 2, "disagree": 0}, "on_each_pair's_order": {"agree": 1, "disagree": 0}, "mean_difference": 1.6, "mean_absolute_difference_as_percent_of_the_mean_size": 21.9, "mean_absolute_difference_in_changes_between_members_as_percent_of_their_mean_size": 12.5}, "CCSD(T) against ωB97M-V": {"on_each_member's_sign": {"agree": 2, "disagree": 0}, "on_each_pair's_order": {"agree": 0, "disagree": 0, "too_close_to_tell": 1}, "mean_difference": 2.25, "mean_absolute_difference_as_percent_of_the_mean_size": 30.8, "mean_absolute_difference_in_changes_between_members_as_percent_of_their_mean_size": 68.8}}}, {"quantity": "the product's shortest bond from the centre to that ligand, in Å", "methods_and_checks": ["B3LYP-D4 in C-PCM water, with no outer waters. Each species' form was chosen by ωB97M-V, allowing for outer waters, and so needn't be its lowest without them, or in another method."], "members": [{"member": "n = 1", "note": "In [Cu(C₂H₇NO)(H₂O)₂]⁺.", "B3LYP-D4": 1.953}, {"member": "n = 2", "note": "In [Cu(C₂H₇NO)₂]⁺.", "B3LYP-D4": 1.938}]}]}